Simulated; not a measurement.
{"formula": "Rh3B2", "space_group": "R-3c", "property": "electric field gradients and quadrupole couplings", "method": {"name": "r²SCAN", "program": "dft", "known_error": "In our tests on 74 crystals, 83 quadrupole couplings of various elements lay typically 10% from the measured ones, and within 25% four times in five, though small ones can be far off."}, "notes": ["The gradients are for atoms at rest. Vzz is the tensor's principal value of largest size. A coupling is the size of eQVzz/h, for the isotope's tabulated quadrupole moment Q (Stone, IAEA, INDC(NDS)-0833, 2021)."], "caution": "Some of these results are doubtful; see the notes after them.", "structure": {"cell": {"a": 5.148, "c": 14.912}, "sites": [["Rh", "18e", 0.3216, 0, 0.25], ["B", "12c", 0, 0, 0.1592]], "relaxed_in": "r²SCAN", "starting_structure": "a calculated one from the Alexandria database"}, "values": {"sites": {"Rh": {"Vzz_1e21_V_per_m2": -1.06, "asymmetry": 0.42}, "B": {"Vzz_1e21_V_per_m2": 0.11, "asymmetry": 0.0, "Vzz_axis": "along c", "isotope": "11B", "quadrupole_coupling_size_MHz": 0.106, "highest_NQR_line_MHz": 0.053}}}, "ground_state": {"method": "r²SCAN", "program": "dft", "energy_above_hull_meV_per_atom": 42, "magnetic_order": "none"}, "notes_on_the_results": {"notes": ["By Löwdin's projections, B's p orbital along the axis of Vzz holds 0.80 electrons, and the two across it 0.82 each on average. These counts move charge from anions to cations, so they compare only between sites with like neighbours, and to about 0.03 electron. In our tests an imbalance of under 0.2 electron followed the gradient poorly.", "At Rh, a coarser mesh of k-points may change the gradient by up to a quarter, or by 0.04 × 10²¹ V/m² where it is small.", "The remaining notes are on the crystal's structure and ground state.", "The crystal lies 42 meV per atom above another structure of this formula, one from our own calculations in space group P6_3/mmc."]}, "run_times": {"this_property": ["r²SCAN single point with electric field gradients, 2 runs (10 atoms): 11 s (2,000 k-points) and 12 s (3,584 k-points) on 16 vCPUs (AMD EPYC).", "r²SCAN single point (10 atoms, 800 k-points): 18 s on 4 vCPUs (AMD EPYC).", "Together these used 7.3 vCPU-minutes."]}}